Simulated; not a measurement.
{"formula": "Ti2SbSe6", "space_group": "C2/m", "property": "electric field gradients and quadrupole couplings", "method": {"name": "r²SCAN+rVV10", "program": "dft", "known_error": "In our tests on 74 crystals, 83 quadrupole couplings of various elements lay typically 10% from the measured ones, and within 25% four times in five, though small ones can be far off."}, "notes": ["The gradients are for atoms at rest. Vzz is the tensor's principal value of largest size. A coupling is the size of eQVzz/h, for the isotope's tabulated quadrupole moment Q (Stone, IAEA, INDC(NDS)-0833, 2021). A site's number counts its element's sites in the structure's order.", "Spin–orbit coupling is left out, which can move the gradients at and beside Sb. In our tests it moved some heavy elements' by next to nothing, and Bi's in Bi₂Se₃ by over half."], "caution": "Some of these results are doubtful; see the notes after them.", "structure": {"cell": {"a": 16.59, "b": 3.631, "c": 7.496, "beta": 104.73}, "sites": [["Ti", "4i", 0.326, 0, 0.6539], ["Sb", "2a", 0, 0, 0], ["Se", "4i", 0.1699, 0, 0.1014], ["Se", "4i", 0.17, 0, 0.5882], ["Se", "4i", 0.4891, 0, 0.7265]], "relaxed_in": "r²SCAN+rVV10", "starting_structure": "a calculated one from the Alexandria database"}, "values": {"sites": {"Ti": {"Vzz_1e21_V_per_m2": -1.76, "asymmetry": 0.25, "isotope": "49Ti", "quadrupole_coupling_size_MHz": 10.5, "highest_NQR_line_MHz": 2.24}, "Sb": {"Vzz_1e21_V_per_m2": 4.23, "asymmetry": 0.33, "Vzz_axis": "at 61° to its shortest bond (to Se)", "isotope": "121Sb", "quadrupole_coupling_size_MHz": 55.6, "highest_NQR_line_MHz": 16.3}, "Se1": {"Vzz_1e21_V_per_m2": 18.2, "asymmetry": 0.27}, "Se2": {"Vzz_1e21_V_per_m2": -3.59, "asymmetry": 0.02}, "Se3": {"Vzz_1e21_V_per_m2": -21.1, "asymmetry": 0.61}}}, "ground_state": {"method": "r²SCAN+rVV10", "program": "dft", "energy_above_hull_meV_per_atom": 35, "magnetic_order": "none"}, "notes_on_the_results": {"notes": ["By Löwdin's projections, Sb's p orbital along the axis of Vzz holds 0.83 electrons, and the two across it 0.85 each on average. These counts move charge from anions to cations, so they compare only between sites with like neighbours, and to about 0.03 electron. In our tests an imbalance of under 0.2 electron followed the gradient poorly.", "At Ti, Se1, Se2 and Se3, a coarser mesh of k-points may change the gradient by up to a quarter, or by 0.04 × 10²¹ V/m² where it is small."]}, "run_times": {"this_property": ["r²SCAN+rVV10 single point with electric field gradients, 2 runs (9 atoms): 26 s (972 k-points) and 49 s (2,112 k-points) on 16 vCPUs (AMD EPYC).", "r²SCAN+rVV10 single point (9 atoms, 450 k-points): 22 s on 16 vCPUs (AMD EPYC).", "Together these used 26 vCPU-minutes."]}}